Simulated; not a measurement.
{"formula": "K3SnSe3", "space_group": "P2_1/c", "property": "band gap under pressure", "method": {"name": "r²SCAN+rVV10, from cells of slightly less and more volume with the shape and atoms relaxed, at 0 K", "program": "dft", "known_error": "In our tests of r²SCAN on nine mostly stiff crystals without moments, the gap's dE/d ln V was on average 1.0 eV from the measured one and its dE/dP 7 meV per GPa, though a soft crystal's error per GPa can be many times that."}, "notes": ["The slopes leave out spin–orbit coupling, which can change them.", "The remaining notes are on the crystal's structure and ground state.", "The gap in r²SCAN+rVV10 is typically 20 to 30% too narrow, by our tests."], "caution": "The crystal's structure or ground state is in some doubt; see the notes after the results.", "structure": {"cell": {"a": 9.016, "b": 12.736, "c": 8.868, "beta": 115.48}, "sites": [["K", "4e", -0.0001, 0.1632, 0.0144], ["K", "4e", 0.2267, 0.5692, 0.2112], ["K", "4e", 0.4376, 0.2112, 0.8138], ["Sn", "4e", 0.3402, 0.5078, 0.8705], ["Se", "4e", 0.1699, 0.1296, 0.4312], ["Se", "4e", 0.2426, 0.6928, 0.8781], ["Se", "4e", 0.3457, 0.0301, 0.0933]], "relaxed_in": "r²SCAN+rVV10", "starting_structure": "a calculated one from the Materials Project"}, "values": {"gap_slope_with_pressure_meV_per_GPa": 60.4, "gap_slope_with_log_volume_eV": -1.22, "least_direct_gap_slope_with_log_volume_eV": -1.3, "hydrostatic_bulk_modulus_GPa": 20.3}, "ground_state": {"method": "r²SCAN+rVV10", "program": "dft", "energy_above_hull_meV_per_atom": 0, "band_gap_eV": 2.1, "band_gap_with_spin_orbit_eV": 2.08, "magnetic_order": "none"}, "notes_on_the_results": {"notes": ["With 2% less and more volume (steps of 0.02 in ln V), and the shape and atoms relaxed, the pressure changes by +0.43 and −0.38 GPa, which is a bulk modulus of 20.3 GPa. Each 1% of volume changes a by 0.39%, b by 0.35% and c by 0.32%, and the angles too.", "The r²SCAN+rVV10 gap changes by +25 meV when squeezed and by −24 meV when stretched, so dE/d ln V is −1.22 eV and dE/dP is 60.4 meV per GPa.", "The least direct gap changes by +26 meV when squeezed and by −26 meV when stretched, so its dE/d ln V is −1.30 eV and its dE/dP is 64.1 meV per GPa.", "The remaining notes are on the crystal's structure and ground state.", "Learned potentials relaxed some other structures of this formula and put them higher, and DFT didn't calculate them, so one may still be lower."]}, "run_times": {"this_property": ["r²SCAN+rVV10 relaxation in a fixed cell, 7 runs (28 atoms, 48 k-points): from 20 s (1 step) to 1.9 min (5 steps) on 16 vCPUs, summing to 7.3 min.", "r²SCAN+rVV10 single point with band energies, 3 runs (28 atoms, 12 k-points, bands at 24 k-points): 15 to 29 s each on 16 vCPUs, summing to 59 s.", "Together these used 2.2 vCPU-hours."]}}